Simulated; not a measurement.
{"formula": "ScPd2Sn2", "space_group": "Pmmn", "property": "surface energy and work function", "of": {"face": "(1 0 0)", "termination": "ScPd2Sn2, with ScPd2Sn2 at 2.30 Å beneath it as cut"}, "method": {"name": "r²SCAN on a slab", "program": "dft", "known_error": "In our r²SCAN tests, work functions were 0.2 eV too low on average and up to 0.7 (37 faces of 16 crystals), and five elements' mean surface energies within 21% of measurement; compounds' are untested."}, "notes": ["The surface stress is rough: in our test on one face of a metal, it went from 0.8 to 1.9 N/m with the mesh and the thickness.", "The cut breaks 13.6 Pd–Sn (2.77 to 2.83 Å), 9.1 Sc–Sn (3.28 Å), 4.5 Sc–Pd (2.77 Å) and 4.5 Sn–Sn (3.28 Å) bonds per nm², for the two new faces together.", "The slab is bare and stoichiometric. A learned potential (PET-OMat) chose its cut and starting positions, from which r²SCAN relaxed it. A reconstruction may have been missed, and no other thickness was tried.", "The values leave out spin–orbit coupling."], "structure": {"origin_choice": 2, "cell": {"a": 4.6, "b": 4.686, "c": 9.406}, "sites": [["Sc", "2a", 0.25, 0.25, 0.1736], ["Pd", "2b", 0.25, 0.75, 0.3307], ["Pd", "2b", 0.25, 0.75, 0.9914], ["Sn", "2a", 0.25, 0.25, 0.5023], ["Sn", "2a", 0.25, 0.25, 0.8334]], "relaxed_in": "r²SCAN", "starting_structure": "a calculated one from the Alexandria database", "slab": {"atoms": 30, "thickness_A": 13.8, "surface_cell": {"a": 4.69, "b": 9.41, "gamma": 90.0}}}, "values": {"surface_energy_J_per_m2": 1.05, "work_function_eV": 4.27, "tensile_surface_stress_averaged_over_directions_N_per_m": 1.9, "outer_atoms_move_out_from_slab_middle_A": {"Sc": -0.04, "Pd": -0.16, "Sn": 0.07}}, "ground_state": {"method": "r²SCAN", "program": "dft", "energy_above_hull_meV_per_atom": 12, "magnetic_order": "none"}, "run_times": {"this_property": ["The learned potential PET-OMat, first guess at the structure, which DFT may not use (10 atoms): 8 s on 4 vCPUs (Intel Xeon).", "The learned potential PET-OMat, screening and relaxations of candidate slabs, 4 runs (at most 112 atoms): from 29 s (1 face) to 3.6 min (13 faces) on 16 vCPUs, summing to 5.5 min.", "r²SCAN relaxation in a fixed cell, 5 runs (cell with vacuum): from 27 s (20 atoms, 64 k-points, 4 steps) to 62 s (40 atoms, 32 k-points, 6 steps) on 16 vCPUs (AMD EPYC), summing to 3.5 min.", "r²SCAN single point, 10 runs: from 14 s (10 atoms, 1,008 k-points) to 69 s (20 atoms, 567 k-points) on 16 vCPUs, summing to 6.7 min.", "Together these used 4.2 vCPU-hours.", "These runs were for 5 cuts of its faces together."]}}